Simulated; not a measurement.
{"material": "amorphous SiO₂/largely crystalline HfO₂ with an oxide layer of 75% Ga and 25% Ba", "family": "dipole layers between amorphous silica and largely crystalline hafnia", "design": {"dopant": "Ga", "codopant": "Ba", "share": 25}, "added_cations_1e14_per_cm2": {"Ba": 1.81, "Ga": 5.44}, "method": "Learned potentials made this structure. NEP89 quenched the two films, and PET-MAD relaxed them, and then, with every mass set to 25 u, melted the middle of the stack at 5000 K, held it at 3200 K for 4.5 ps, cooled it to 1400 K in 9 ps and then to 100 K, and relaxed it. r²SCAN at 500 eV (PAW, Γ point, dipole correction) then relaxed it for up to 12 steps, towards 0.12 eV/Å. Atoms tagged 0 stayed where the potentials put them, and those tagged 2 moved as one body. The undoped stacks' and crystalline oxides' values were calculated beforehand in the DFT code, with the same PAW files. A threshold shift is the vacuum step of a blank, which is the same stack with a layer of HfO₂, less this stack's.", "check_against_measurements": "This method missed its check: for six elements, differences between mean shifts were 0.32 V off, where 0.25 was allowed and predicting no change gives 0.44. That supports a large change's direction, and not its size. The other quantities are unchecked. No measured shift was compared for Ba. No measured shift was compared for Ga.", "limits": "There is no silicon channel, gate metal or fixed charge, and the layer was put at the interface by hand. The potentials have no explicit long-range electrostatics. PET-MAD's energies favour large dipoles more than r²SCAN's do, so it probably exaggerates differences between layers. The slab's free faces can set its gap. The melt's height is fixed by an assumed volume for each oxide, which the added thickness mostly repeats.", "note": "This is one small glass. Its step scatters from glass to glass by 0.6 to 1.2 V, depending on the layer, so only the mean of many is a prediction. A state's shares are as the DFT code divides it among the atoms, and another division would give other shares.", "zero_of_the_shifts": "The blank only adds HfO₂ to HfO₂, which should shift nothing, yet its vacuum step lies 0.26 ± 0.05 V from that of the stack with no layer, for an unknown cause. So the zero of these shifts is unsure by about that much, and those from the blank were mostly more negative than the measured ones.", "threshold_shift_of_all_cells_V": {"mean": -0.39, "standard_error": 0.079, "cells": 128, "mean_from_the_stack_with_no_layer": -0.126}, "r2SCAN": {"vacuum_step_hafnia_less_silica_eV": -1.65, "slab_gap_eV": 3.931, "highest_filled_state_shares": {"Si": 0.03, "O": 0.95, "Hf": 0.01, "Ba": 0.01, "Ga": 0.0}, "lowest_empty_state_shares": {"Si": 0.0, "O": 0.39, "Hf": 0.6, "Ba": 0.0, "Ga": 0.0}, "threshold_shift_V": 0.142, "largest_force_left_eV_per_angstrom": 0.112, "dopants": {"Ba": {"effective_coordination_number": 4.31, "oxygen_bond_angstrom": 2.657, "share_of_its_oxygens_on_Si": 0.62, "share_of_its_oxygens_on_Hf": 0.25}, "Ga": {"effective_coordination_number": 4.0, "oxygen_bond_angstrom": 1.863, "share_of_its_oxygens_on_Si": 0.42, "share_of_its_oxygens_on_Hf": 0.53}}, "Si_O_Si_bridges": 42, "oxygens_on_one_Si": 12, "O_O_bonds": 0}, "structure_from_the_learned_potentials": {"cell_angstrom": [10.5, 10.5, 29.0], "elements": "Si O O O O O O Si O Si O O Si O Si Si O O O O O O O Si O Si Si Si O Si O O Si O Si O O O Si Si O O O O O O Si Si O O O O O O Si Si O O O O O Si Si O O O O Si O Si O Si O Hf Hf O Hf Hf Hf O O Hf Hf O O Hf Hf O Hf O O O O O O O Hf O Hf Hf O O O Hf O O O O O O Hf O O Hf O O O Hf O O O Hf O O O Hf O Hf O O O O O O O Hf Hf O Hf Hf O O O O Ba O O Ga O O O O Ga Ba Ga Ga Ga O O O O O Ga", "tags": "0001010101010001011001101010100111000001011010011110001100101100101111101222212122212212112121222111122122112211111112222221122111212121122121111111111111111111111", "positions_angstrom": [[4.192, 7.309, 6.344], [10.113, 2.678, 7.02], [5.676, 0.878, 5.222], [10.263, 5.538, 10.629], [7.445, 2.252, 6.728], [5.479, 8.621, 10.216], [2.158, 2.069, 6.499], [0.567, 8.112, 14.006], [2.629, 6.923, 6.117], [4.746, 2.498, 14.736], [1.363, 6.406, 8.445], [3.232, 4.895, 11.851], [7.486, 5.762, 8.679], [6.693, 7.176, 8.566], [5.198, 10.013, 6.041], [8.36, 0.331, 9.845], [8.448, 8.192, 6.478], [7.778, 5.04, 10.085], [10.295, 8.824, 12.756], [10.499, 6.681, 6.077], [5.989, 3.708, 5.354], [3.715, 2.668, 10.626], [10.338, 8.041, 10.155], [3.377, 1.341, 7.294], [0.554, 1.731, 13.366], [1.363, 6.176, 6.817], [0.403, 2.752, 12.126], [5.959, 2.256, 6.105], [10.241, 8.258, 15.401], [1.162, 3.162, 7.18], [6.44, 9.789, 7.063], [0.996, 4.144, 12.778], [0.71, 6.677, 9.949], [9.572, 10.466, 10.87], [8.837, 1.728, 7.325], [5.156, 6.067, 5.985], [8.263, 9.516, 8.881], [6.666, 4.734, 7.725], [5.213, 7.354, 9.182], [1.154, 5.116, 14.048], [4.788, 8.552, 5.438], [5.919, 9.568, 12.706], [4.526, 6.225, 10.085], [4.737, 2.256, 7.205], [0.216, 6.48, 13.827], [1.644, 3.34, 8.736], [6.424, 5.077, 6.13], [6.541, 9.31, 11.272], [9.477, 3.236, 11.467], [5.68, 4.023, 11.836], [4.16, 2.94, 16.191], [8.926, 6.031, 7.995], [8.643, 1.626, 8.933], [3.774, 10.405, 6.711], [4.152, 3.58, 11.922], [8.928, 4.778, 11.232], [4.245, 7.67, 7.942], [7.83, 5.786, 5.63], [6.964, 0.302, 10.658], [1.404, 4.589, 6.494], [2.034, 6.941, 10.838], [9.562, 8.887, 11.303], [8.938, 6.659, 6.485], [8.978, 0.225, 6.713], [3.84, 2.779, 13.343], [2.813, 1.052, 8.792], [7.979, 8.47, 11.441], [2.365, 2.302, 9.782], [1.286, 2.028, 10.95], [3.472, 6.397, 11.337], [8.221, 5.242, 12.63], [8.029, 9.513, 7.27], [9.379, 9.2, 18.182], [9.497, 1.482, 23.351], [4.249, 9.315, 22.25], [0.75, 7.876, 23.774], [5.998, 1.48, 23.352], [9.514, 6.344, 15.808], [9.497, 6.731, 23.35], [4.251, 9.491, 20.177], [2.499, 8.198, 21.958], [7.747, 9.318, 22.253], [2.498, 6.728, 23.347], [5.55, 6.294, 17.574], [0.745, 5.435, 23.717], [0.748, 4.064, 22.248], [9.548, 5.644, 19.57], [7.743, 5.438, 23.723], [2.708, 0.199, 19.586], [0.778, 9.772, 19.974], [7.749, 2.63, 23.777], [2.551, 9.442, 18.046], [5.998, 2.95, 21.962], [2.258, 1.994, 18.948], [7.749, 7.879, 23.778], [4.247, 7.876, 23.776], [7.747, 4.068, 22.251], [2.468, 4.348, 18.038], [0.814, 8.229, 18.353], [5.994, 10.424, 19.636], [10.101, 6.651, 17.651], [2.498, 2.948, 21.956], [4.246, 2.627, 23.776], [4.191, 7.92, 17.775], [7.743, 0.188, 23.726], [9.486, 0.228, 21.766], [7.86, 5.084, 15.753], [4.613, 1.219, 18.927], [0.75, 2.626, 23.775], [2.494, 0.224, 21.765], [2.514, 5.679, 19.598], [0.707, 6.983, 19.906], [0.171, 4.51, 15.243], [0.77, 3.116, 18.138], [2.378, 6.963, 17.936], [4.351, 7.874, 15.818], [9.86, 1.842, 18.958], [0.749, 9.314, 22.249], [9.497, 8.202, 21.962], [5.993, 0.227, 21.766], [0.745, 0.185, 23.719], [4.248, 4.065, 22.249], [2.495, 5.474, 21.764], [7.728, 9.36, 20.178], [9.452, 4.22, 18.078], [5.998, 6.728, 23.35], [5.992, 5.477, 21.764], [4.086, 3.056, 18.18], [0.76, 2.139, 16.479], [4.3, 6.793, 19.634], [4.248, 0.185, 23.721], [7.763, 7.585, 16.26], [5.999, 8.201, 21.962], [4.149, 4.27, 20.054], [9.486, 5.478, 21.765], [5.95, 5.531, 19.52], [7.922, 2.91, 18.606], [9.498, 2.952, 21.962], [2.498, 1.478, 23.349], [9.323, 0.101, 19.682], [4.248, 5.434, 23.72], [6.015, 3.816, 18.404], [7.823, 4.369, 20.152], [0.733, 4.375, 20.054], [7.27, 10.259, 14.79], [6.074, 9.088, 18.077], [7.747, 6.705, 19.208], [7.618, 3.244, 15.51], [6.109, 3.429, 14.464], [2.602, 5.562, 14.521], [5.052, 0.934, 14.707], [7.512, 1.286, 19.666], [7.758, 8.181, 18.084], [3.491, 10.321, 12.906], [3.695, 7.039, 14.298], [6.496, 4.902, 13.184], [6.367, 6.332, 15.938], [7.421, 2.108, 16.907], [2.121, 8.424, 14.095], [3.995, 7.369, 12.493], [8.721, 2.218, 14.548], [5.653, 6.149, 14.275], [10.458, 2.471, 14.936]]}, "structure_after_r2SCAN": {"cell_angstrom": [10.5, 10.5, 29.0], "elements": "Si O O O O O O Si O Si O O Si O Si Si O O O O O O O Si O Si Si Si O Si O O Si O Si O O O Si Si O O O O O O Si Si O O O O O O Si Si O O O O O Si Si O O O O Si O Si O Si O Hf Hf O Hf Hf Hf O O Hf Hf O O Hf Hf O Hf O O O O O O O Hf O Hf Hf O O O Hf O O O O O O Hf O O Hf O O O Hf O O O Hf O O O Hf O Hf O O O O O O O Hf Hf O Hf Hf O O O O Ba O O Ga O O O O Ga Ba Ga Ga Ga O O O O O Ga", "tags": "0001010101010001011001101010100111000001011010011110001100101100101111101222212122212212112121222111122122112211111112222221122111212121122121111111111111111111111", "positions_angstrom": [[4.192, 7.309, 6.344], [10.113, 2.678, 7.02], [5.676, 0.878, 5.222], [10.214, 5.501, 10.585], [7.445, 2.252, 6.728], [5.465, 8.616, 10.206], [2.158, 2.069, 6.499], [0.549, 7.892, 14.031], [2.629, 6.923, 6.117], [4.56, 2.188, 14.58], [1.363, 6.406, 8.445], [3.433, 4.824, 11.933], [7.486, 5.762, 8.679], [6.693, 7.176, 8.566], [5.198, 10.013, 6.041], [8.38, 0.319, 9.857], [8.448, 8.192, 6.478], [7.735, 5.047, 10.093], [10.214, 8.725, 12.88], [10.499, 6.681, 6.077], [5.989, 3.708, 5.354], [3.684, 2.682, 10.508], [10.429, 8.023, 10.251], [3.377, 1.341, 7.294], [0.444, 1.574, 13.169], [1.363, 6.176, 6.817], [0.354, 2.622, 11.963], [5.959, 2.256, 6.105], [10.397, 7.881, 15.542], [1.162, 3.162, 7.18], [6.44, 9.789, 7.063], [1.028, 4.003, 12.558], [0.71, 6.619, 9.955], [9.581, 10.415, 10.895], [8.837, 1.728, 7.325], [5.156, 6.067, 5.985], [8.263, 9.516, 8.881], [6.666, 4.734, 7.725], [5.213, 7.354, 9.182], [1.064, 4.908, 13.885], [4.788, 8.552, 5.438], [5.907, 9.455, 12.678], [4.56, 6.172, 10.044], [4.737, 2.256, 7.205], [0.13, 6.298, 13.683], [1.644, 3.34, 8.736], [6.424, 5.077, 6.13], [6.563, 9.264, 11.259], [9.447, 3.146, 11.306], [5.767, 3.662, 11.729], [3.899, 2.637, 15.988], [8.926, 6.031, 7.995], [8.643, 1.626, 8.933], [3.774, 10.405, 6.711], [4.199, 3.416, 11.852], [8.908, 4.701, 11.181], [4.245, 7.67, 7.942], [7.83, 5.786, 5.63], [6.987, 0.262, 10.675], [1.404, 4.589, 6.494], [2.041, 6.723, 10.852], [9.571, 8.843, 11.365], [8.938, 6.659, 6.485], [8.978, 0.225, 6.713], [3.744, 2.528, 13.165], [2.813, 1.052, 8.792], [7.992, 8.404, 11.415], [2.341, 2.276, 9.738], [1.248, 1.877, 10.831], [3.522, 6.288, 11.301], [8.231, 5.055, 12.635], [8.029, 9.513, 7.27], [9.135, 8.731, 17.875], [9.256, 0.957, 23.043], [4.008, 8.79, 21.942], [0.509, 7.351, 23.467], [5.757, 0.955, 23.044], [9.276, 5.958, 15.504], [9.256, 6.206, 23.042], [4.015, 8.953, 19.828], [2.258, 7.673, 21.65], [7.506, 8.793, 21.946], [2.257, 6.203, 23.039], [5.371, 5.864, 17.379], [0.504, 4.91, 23.409], [0.507, 3.539, 21.941], [9.323, 5.162, 19.26], [7.502, 4.913, 23.416], [2.458, -0.316, 19.267], [0.554, 9.26, 19.632], [7.508, 2.105, 23.47], [2.326, 8.984, 17.688], [5.757, 2.425, 21.654], [2.024, 1.503, 18.711], [7.508, 7.354, 23.47], [4.006, 7.351, 23.468], [7.505, 3.543, 21.944], [2.202, 3.879, 17.791], [0.576, 7.755, 17.861], [5.761, 9.968, 19.348], [9.825, 6.106, 17.354], [2.257, 2.423, 21.649], [4.005, 2.102, 23.468], [3.976, 7.485, 17.646], [7.502, -0.336, 23.418], [9.245, -0.296, 21.459], [7.643, 4.734, 15.574], [4.365, 0.713, 18.62], [0.509, 2.101, 23.467], [2.252, -0.301, 21.457], [2.241, 5.224, 19.297], [0.468, 6.498, 19.507], [0.008, 4.217, 14.969], [0.533, 2.624, 17.911], [2.191, 6.496, 17.608], [4.4, 7.463, 15.674], [9.622, 1.321, 18.672], [0.507, 8.789, 21.942], [9.256, 7.678, 21.654], [5.752, -0.298, 21.458], [0.504, -0.34, 23.411], [4.007, 3.54, 21.941], [2.254, 4.949, 21.457], [7.493, 8.846, 19.87], [9.214, 3.697, 17.81], [5.757, 6.203, 23.043], [5.751, 4.952, 21.456], [3.833, 2.583, 17.96], [0.573, 1.726, 16.216], [4.048, 6.292, 19.392], [4.007, -0.34, 23.414], [7.598, 7.244, 15.982], [5.758, 7.676, 21.655], [3.916, 3.773, 19.767], [9.244, 4.953, 21.457], [5.733, 5.016, 19.232], [7.702, 2.399, 18.373], [9.256, 2.427, 21.654], [2.257, 0.954, 23.041], [9.11, -0.418, 19.391], [4.006, 4.909, 23.412], [5.79, 3.303, 18.143], [7.58, 3.873, 19.865], [0.482, 3.879, 19.784], [7.037, 9.996, 14.859], [5.883, 8.655, 17.801], [7.534, 6.224, 18.952], [7.437, 2.893, 15.383], [5.939, 3.084, 14.357], [2.468, 5.363, 14.454], [4.787, 0.615, 14.598], [7.295, 0.785, 19.436], [7.535, 7.718, 17.857], [3.419, 10.064, 12.696], [3.603, 6.79, 14.152], [6.501, 4.563, 13.098], [6.091, 6.106, 15.705], [7.211, 1.612, 16.662], [2.102, 8.189, 14.043], [3.974, 7.337, 12.419], [8.539, 1.934, 14.354], [5.513, 5.799, 14.021], [10.268, 2.203, 14.72]]}, "run_times": ["melt and quench of 2 cells with the learned potential PET-MAD, 64 runs (163 atoms): 2,168 to 7,586 s each on 4 vCPUs (AMD EPYC, Intel Xeon).", "r²SCAN relaxation, 128 runs (163 atoms): 116 to 710 s each on 16 vCPUs (AMD EPYC, Intel Xeon).", "HSE06 single point, 4 runs (163 atoms): 454 to 679 s each on 16 vCPUs (AMD EPYC)."]}